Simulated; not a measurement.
{"material": "amorphous Fe₅₅B₃₅Ta₁₀", "nominal_atomic_percent": {"B": 35.0, "Fe": 55.0, "Ta": 10.0}, "how_its_cells_were_made": "The learned potential PET-OMat-S 1.0 cooled 4 melts of about 100 atoms (starting temperature 3600 to 3800 K) at 98 to 100 K/ps, with its pressure corrected to DFT's, to 45% of their starting temperature, and then to 300 K in a few ps. VASP, in r²SCAN at one k-point, with collinear spin from a ferromagnetic start, then relaxed each glass's atoms and volume at 0 K. So fast a quench leaves more disorder than a real glass has, and the composition may really crystallise or unmix.", "cell": "Number 2 of 4. One cell's values scatter about the glass's.", "atoms_in_the_cell": {"B": 36, "Fe": 56, "Ta": 10}, "structure": {"method": "A learned potential's quench, relaxed in r²SCAN by VASP.", "cubic_cell_side_angstrom": 10.094, "positions_angstrom": {"B": [[7.37, 7.55, 5.45], [9.96, 1.61, 2.02], [8.79, 8.3, 6.32], [4.49, 3.49, 2.63], [3.76, 10.01, 3.86], [9.61, 4.75, 3.49], [5.56, 7.09, 8.45], [9.01, 1.58, 8.86], [1.16, 4.9, 4.04], [0.25, 6.25, 3.29], [3.39, 2.92, 8.06], [6.39, 1.04, 5.34], [7.33, 1.49, 3.75], [0.68, 7.86, 3.78], [0.15, 1.45, 5.62], [8.75, 8.22, 8.1], [3.73, 5.47, 5.53], [1.8, 8.11, 5.07], [6.13, 0.7, 9.04], [9.13, 6.8, 0.55], [6.4, 4.26, 2.57], [5.9, 0.19, 1.27], [5.9, 8.58, 5.19], [7.43, 1.99, 9.72], [1.08, 0.54, 6.72], [1.43, 6.0, 7.62], [0.2, 4.63, 7.28], [2.83, 7.4, 1.9], [1.79, 3.66, 0.92], [2.6, 5.08, 0.09], [8.75, 4.53, 6.51], [2.8, 2.97, 2.28], [4.52, 8.72, 6.3], [5.92, 2.38, 6.28], [4.3, 6.77, 2.62], [8.2, 5.46, 10.05]], "Fe": [[1.8, 1.34, 3.86], [5.69, 2.86, 8.64], [9.36, 1.3, 3.89], [4.08, 8.08, 4.37], [6.26, 7.35, 3.59], [0.16, 5.03, 1.1], [7.76, 9.65, 4.79], [7.29, 3.86, 0.7], [10.08, 2.53, 7.35], [7.33, 1.5, 7.54], [6.06, 2.22, 1.76], [5.93, 3.01, 4.19], [1.84, 1.41, 1.27], [4.33, 3.57, 6.32], [3.97, 1.2, 2.3], [4.92, 5.26, 3.88], [0.21, 9.43, 5.09], [5.86, 0.06, 3.48], [7.97, 0.94, 1.78], [7.42, 7.34, 9.5], [1.48, 4.01, 8.82], [1.67, 6.71, 9.65], [2.19, 9.07, 3.07], [8.43, 3.79, 8.58], [7.91, 9.95, 9.53], [4.1, 6.74, 0.26], [2.76, 9.78, 5.76], [9.99, 0.46, 0.28], [4.27, 0.81, 10.05], [8.76, 7.66, 3.79], [9.86, 2.83, 0.27], [3.8, 8.3, 8.2], [10.04, 9.59, 2.5], [5.99, 6.02, 1.5], [5.52, 8.88, 9.82], [9.85, 8.39, 9.77], [8.02, 2.53, 5.53], [8.36, 3.24, 2.83], [2.89, 7.1, 6.38], [6.62, 4.22, 6.83], [7.66, 6.4, 7.24], [0.07, 3.51, 5.12], [2.4, 6.46, 3.92], [9.64, 6.17, 8.62], [9.21, 0.11, 7.32], [4.27, 1.53, 4.92], [6.22, 5.26, 9.19], [0.82, 3.27, 2.72], [3.03, 5.14, 2.09], [0.65, 7.42, 1.71], [4.62, 8.71, 1.97], [8.26, 5.86, 2.19], [2.28, 2.22, 6.25], [5.46, 6.58, 6.18], [1.98, 4.64, 6.12], [2.98, 3.72, 4.22]], "Ta": [[2.38, 9.1, 0.39], [3.79, 5.36, 8.11], [1.06, 8.45, 7.57], [4.5, 0.86, 7.4], [7.56, 8.54, 1.66], [7.54, 5.21, 4.64], [1.81, 1.26, 8.77], [0.06, 6.4, 5.68], [3.95, 3.35, 0.27], [6.63, 8.96, 7.35]]}}, "density": {"method": "The volume that VASP's r²SCAN gave after the learned potential's quench.", "known_error": "Against 31 measured amorphous metals it was 3% high on average, and its root-mean-square error in a change was 9%.", "g_per_cm3": 8.6}}